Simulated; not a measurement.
{"formula": "Sc2W3O12", "space_group": "Pbcn", "property": "refractive index and optical absorption", "method": {"name": "r²SCAN by independent particles, moved to HSE06's gap, without excitons, local fields, phonons or spin–orbit coupling", "program": "dft", "known_error": "In our tests on 54 crystals with direct gaps over 1.2 eV, it missed the refractive index measured below the gap by 3% on average, while Abbe numbers were about a quarter too high, and absorption near the edge was often only half the measured."}, "notes": ["If p, d or f levels of W form a band edge, spin–orbit coupling mixes them, which can brighten a weak or forbidden transition, though not one that parity forbids.", "The onsets share the error of HSE06's gap. In our tests on 35 oxides of early transition metals to which it gave over 4 eV, HSE06's gap was always wider than the measured one, mostly an edge of absorption, by 1.0 eV on average.", "Coordinates of k are in the reciprocal axes of the conventional cell.", "The remaining notes are on the crystal's structure and ground state.", "In a wide-gap oxide of Ti, V, Nb, Ta, Mo or W, the gap in r²SCAN is typically 0 to 15% below the measured edge of absorption, by our tests."], "values": {"refractive_index_at_long_wavelengths": 1.78, "electronic_permittivity": 3.17, "refractive_index_at_589_nm": 1.81, "refractive_index_at_589_nm_by_polarisation": {"along a": 1.81, "along b": 1.82, "along c": 1.81}, "birefringence_at_long_wavelengths": 0.009, "birefringence_at_589_nm": 0.009, "abbe_number": 34, "onset_of_direct_absorption_at_1_per_μm_eV": 5.89, "onset_above_band_gap_eV": 0.12, "onset_of_direct_absorption_at_10_per_μm_eV": 6.11, "direct_absorption_at_589_nm_per_μm": 0, "efficiency_of_an_ideal_solar_cell_0.5_μm_thick_by_direct_absorption_percent": 0.0}, "structure": {"cell": {"a": 13.364, "b": 9.622, "c": 9.718}, "sites": [["Sc", "8d", 0.1189, 0.2493, 0.0342], ["W", "4c", 0, 0.9756, 0.25], ["W", "8d", 0.1444, 0.3959, 0.3808], ["O", "8d", 0.0275, 0.3215, 0.4246], ["O", "8d", 0.0603, 0.13, 0.8743], ["O", "8d", 0.0905, 0.0828, 0.1691], ["O", "8d", 0.1397, 0.4219, 0.9081], ["O", "8d", 0.1692, 0.3634, 0.2044], ["O", "8d", 0.2393, 0.3213, 0.4852]], "relaxed_in": "r²SCAN", "starting_structure": "a calculated one from the Open Quantum Materials Database"}, "ground_state": {"method": "r²SCAN", "program": "dft", "energy_above_hull_meV_per_atom": 0, "magnetic_order": "none"}, "notes_on_the_results": {"notes": ["Every transition is moved up by 1.16 eV, which makes the least direct gap 5.86 eV, as in HSE06. The band gap in HSE06 is 5.77 eV, and without phonons nothing is absorbed between the two.", "The transition across r²SCAN's least direct gap, at the zone-boundary point k = (0, 0.5, 0), is weak: its Kane energy 2|p|²/m is 0.21 eV, as a mean over polarisations (0.07 along a, 0.10 along b and 0.45 along c). Several states lie at each end, and the Kane energy is summed over those at one end. The first transition at that point whose mean Kane energy is 1 eV or more lies 0.27 eV higher.", "The polarisations' onsets lie close together: their spread, from where one reaches 1 per μm to where all do, is 0.04 eV.", "Up to 13 eV, the mean ε₂, smoothed by 0.1 eV, has peaks of 5.3 at 7.0 eV and 3.8 at 11.6 eV."]}, "run_times": {"this_property": ["HSE06 single point with band energies (68 atoms, 4 k-points, bands at 8 k-points): 80 s on 32 vCPUs (AMD EPYC).", "r²SCAN single point with independent-particle optics (68 atoms, 3×3×3 k-mesh, 616 bands, k·p interpolation between the k-points): 2.7 min on 16 vCPUs (AMD EPYC).", "r²SCAN single point with independent-particle optics (68 atoms, 3×3×3 k-mesh, 1 k-point for the optics, 245 empty bands): 74 s on 16 vCPUs (AMD EPYC).", "Together these used 1.8 vCPU-hours."]}}